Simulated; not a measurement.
{"formula": "Sc4In3Si", "space_group": "Pmm2", "property": "relaxed structure and formation energy", "method": {"name": "r²SCAN", "program": "dft", "known_error": "On alloys and other crystals with few anions or none in our tests, it missed measured formation enthalpies by 0.05 eV per atom and volumes by 1.5% on average. Its competing phases and elements may have used any of our builds. Put on one zero, their energies agreed within 0.13 meV per atom in nine of ten, but about one magnetic run in fifty ended in another state."}, "notes": ["A learned potential took the relaxation's first steps, and DFT finished it. No distortion of lower symmetry was looked for, except any that an order of spins or orbitals brings, so the crystal may be unstable against one.", "The hull is built from a list of measured and predicted phases of these elements, in the same method. Most of those were relaxed by a learned potential and then loosely by DFT, which in a few left the potential's cell as it was.", "In our tests the cohesive energies of 22 transition metals missed by 0.4 eV per atom on average, and a compound carries its elements' errors in proportion.", "The states at the Fermi level are averaged over about 0.1 eV.", "A label such as Sc1 counts that element's sites, in the structure's order.", "The formation energy is relative to hcp Sc (ferromagnetic in r²SCAN, unlike the real metal; the moments lower that metal by about 40 meV per Sc atom), tetragonal In and diamond Si.", "Our list of phases has no other structure of this formula, so none was compared."], "values": {"formation_energy_eV_per_atom": -0.496, "energy_above_hull_meV_per_atom": 138, "cohesive_energy_eV_per_atom": 3.99, "band_gap_eV": 0.0, "states_at_fermi_level_per_eV_per_atom": 0.82, "unenhanced_sommerfeld_coefficient_mJ_per_K2_per_mol_of_atoms": 1.93, "density_g_per_cm3": 5.05, "volume_Å3_per_atom": 22.7, "magnetic_order": "none", "dimensions_of_bonding": 3, "is_polar": true, "nearest_neighbours_Å": {"In–Si": 2.71, "Sc–Si": 2.8, "In–In": 2.83, "Sc–In": 2.91}, "neighbours": {"Sc1": "3 In (1 at 2.91 and 2 at 3.12 Å), 4 Si at 2.97 Å and 2 Sc at 3.39 Å", "Sc2": "7 In (4 at 2.96, 1 at 2.98 and 2 at 3.23 Å) and 2 Sc at 3.64 Å", "Sc3": "5 In (4 at 2.96 and 1 at 2.99 Å), 2 Si at 3.08 Å and 2 Sc at 3.39 Å", "Sc4": "1 Si at 2.80 Å, 6 In (4 at 2.99 and 2 at 3.35 Å) and 6 Sc (2 at 3.64 and 4 at 3.73 Å)", "In1 and In3": "2 In at 2.83 Å and 7 Sc at 2.91 to 3.35 Å", "In2": "2 Si at 2.71 Å and 7 Sc (4 at 2.96, 1 at 2.98 and 2 at 3.12 Å)", "Si": "2 In at 2.71 Å and 7 Sc (1 at 2.80, 4 at 2.97 and 2 at 3.08 Å)"}, "lowest_mixture_of_other_formulas": [{"formula": "ScIn", "space_group": "P4/mmm", "share_of_atoms": 0.75, "formation_energy_eV_per_atom": -0.556, "structure_is_from": "the Materials Project"}, {"formula": "ScSi", "space_group": "Cmcm", "share_of_atoms": 0.25, "formation_energy_eV_per_atom": -0.87, "structure_is_from": "the Materials Project"}], "energy_above_that_mixture_meV_per_atom": 138}, "structure": {"cell": {"a": 4.033, "b": 4.241, "c": 10.619}, "sites": [["Sc", "1a", 0, 0, 0], ["Sc", "1b", 0, 0.5, 0.4968], ["Sc", "1c", 0.5, 0, 0.2562], ["Sc", "1d", 0.5, 0.5, 0.7825], ["In", "1a", 0, 0, 0.7257], ["In", "1b", 0, 0.5, 0.2159], ["In", "1c", 0.5, 0, 0.5381], ["Si", "1d", 0.5, 0.5, 0.0458]], "relaxed_in": "r²SCAN", "before_relaxation": {"source": "a guess, made by putting other elements into a known structure and scaling its cell", "space_group": "Pmm2", "cell": {"a": 3.965, "b": 4.231, "c": 10.571}, "sites": [["Sc", "1a", 0, 0, 0], ["Sc", "1b", 0, 0.5, 0.4985], ["Sc", "1c", 0.5, 0, 0.2717], ["Sc", "1d", 0.5, 0.5, 0.7805], ["In", "1a", 0, 0, 0.7214], ["In", "1b", 0, 0.5, 0.2177], ["In", "1c", 0.5, 0, 0.5536], ["Si", "1d", 0.5, 0.5, 0.0569]]}}, "notes_on_the_results": {"notes": ["No lower state came from starting with parallel or opposed spins."]}, "run_times": {"relaxation_and_ground_state": ["The learned potential PET-MAD, first guess at the structure, which DFT may not use (8 atoms): 9 s on 4 vCPUs (AMD EPYC).", "r²SCAN single point, 13 runs (8 atoms): from 14 s (196 k-points, light settings) to 39 s (196 k-points, spin-polarised, light settings) on 4 vCPUs (AMD EPYC), summing to 5.9 min.", "r²SCAN relaxation (8 atoms, 200 k-points, 8 steps): 18 s on 16 vCPUs (AMD EPYC).", "r²SCAN single point with band energies (8 atoms, 240 k-points, bands at 240 k-points): 13 s on 16 vCPUs (AMD EPYC).", "Together these used 32 vCPU-minutes."]}}